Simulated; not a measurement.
{"formula": "Pb4La2O7", "space_group": "P-1", "property": "relaxed structure and formation energy", "method": {"name": "r²SCAN+rVV10", "program": "dft", "known_error": "On layered crystals in our tests, it missed measured formation enthalpies by 0.08 eV per atom and volumes by 1.9% on average. Its competing phases and elements may have used any of our builds. Put on one zero, their energies agreed within 0.13 meV per atom in nine of ten, but about one magnetic run in fifty ended in another state."}, "notes": ["A learned potential took the relaxation's first steps, and DFT finished it. No distortion of lower symmetry was looked for, except any that an order of spins or orbitals brings, so the crystal may be unstable against one.", "The values with spin–orbit coupling rest on a further run, with no atom moved. All the others leave it out. In our tests on four compounds of Pb, formation energies lay 0.12 eV per atom below measured enthalpies on average without the coupling, and 0.03 below with it.", "The hull is built from a list of measured and predicted phases of these elements, in the same method. Most of those were relaxed by a learned potential and then loosely by DFT, which in a few left the potential's cell as it was.", "Without spin–orbit coupling, which lowers free atoms of Tl, Pb, Bi and Po, the cohesive energy is too high.", "A label such as Pb1 counts that element's sites, in the structure's order.", "The formation energy is relative to fcc Pb, double hcp La and O₂ molecules.", "Our list of phases has no other structure of this formula, so none was compared.", "The gap in r²SCAN+rVV10 is typically 20 to 30% too narrow, by our tests."], "structure": {"cell": {"a": 7.681, "b": 7.69, "c": 10.159, "alpha": 72.51, "beta": 84.32, "gamma": 62.06}, "sites": [["Pb", "2i", 0.1349, 0.0562, 0.1614], ["Pb", "2i", 0.1709, 0.5573, 0.1882], ["Pb", "2i", 0.3155, 0.3972, 0.846], ["Pb", "2i", 0.351, 0.9262, 0.8129], ["La", "2i", 0.0016, 0.2623, 0.4675], ["La", "2i", 0.4898, 0.7623, 0.4658], ["O", "2i", 0.0372, 0.3507, 0.2051], ["O", "2i", 0.1334, 0.9408, 0.3862], ["O", "2i", 0.1436, 0.2431, 0.8048], ["O", "2i", 0.1873, 0.463, 0.4138], ["O", "2i", 0.3336, 0.0221, 0.5878], ["O", "2i", 0.3522, 0.5415, 0.6286], ["O", "2i", 0.454, 0.9278, 0.2037]], "relaxed_in": "r²SCAN+rVV10", "before_relaxation": {"source": "a measured one from the Crystallography Open Database", "space_group": "P-1", "cell": {"a": 7.705, "b": 7.726, "c": 10.182, "alpha": 72.57, "beta": 84.29, "gamma": 61.74}, "sites": [["Pb", "2i", 0.134, 0.0539, 0.1642], ["Pb", "2i", 0.164, 0.5558, 0.1865], ["Pb", "2i", 0.3202, 0.4015, 0.8438], ["Pb", "2i", 0.353, 0.9321, 0.8139], ["La", "2i", 0.0016, 0.2614, 0.4681], ["La", "2i", 0.49, 0.7612, 0.467], ["O", "2i", 0.0335, 0.3486, 0.2081], ["O", "2i", 0.1328, 0.9388, 0.3881], ["O", "2i", 0.1465, 0.2458, 0.8096], ["O", "2i", 0.1845, 0.4632, 0.4132], ["O", "2i", 0.333, 0.0261, 0.5886], ["O", "2i", 0.3543, 0.5439, 0.6258], ["O", "2i", 0.4523, 0.9266, 0.2071]]}}, "values": {"formation_energy_eV_per_atom": -2.239, "energy_above_hull_meV_per_atom": 0, "cohesive_energy_eV_per_atom": 5.38, "band_gap_eV": 2.62, "gap_is_direct": false, "least_direct_gap_eV": 2.65, "density_g_per_cm3": 8.01, "volume_Å3_per_atom": 19.42, "magnetic_order": "none", "formation_energy_with_spin_orbit_eV_per_atom": -2.174, "band_gap_with_spin_orbit_eV": 2.53, "least_direct_gap_with_spin_orbit_eV": 2.54, "dimensions_of_bonding": 2, "is_polar": false, "nearest_neighbours_Å": {"Pb–O": 2.18, "La–O": 2.35}, "neighbours": {"Pb1, Pb2 and Pb4": "3 O at 2.18 to 2.22 Å [PbO₃ trigonal pyramid]", "Pb3": "4 O at 2.21 to 2.47 Å [PbO₄, all to one side, with angles of 70, 85, 98 and 137°]", "La1 and La2": "7 O at 2.35 to 2.57 Å", "O1 and O7": "3 Pb at 2.20 to 2.47 Å and 1 La at 2.56 to 2.57 Å", "O2, O4, O5 and O6": "1 Pb at 2.18 to 2.21 Å and 3 La at 2.35 to 2.56 Å", "O3": "3 Pb (2 at 2.18 and 1 at 2.28 Å)"}, "shortest_distances_of_other_pairs_Å": {"Pb–La": 3.61, "Pb–Pb": 3.62, "La–La": 3.81}, "lowest_mixture_of_other_formulas": [{"formula": "PbO", "space_group": "P4/nmm", "share_of_atoms": 0.615, "formation_energy_eV_per_atom": -1.271, "structure_is_from": "the Materials Project"}, {"formula": "La2O3", "space_group": "P-3m1", "share_of_atoms": 0.385, "formation_energy_eV_per_atom": -3.738, "structure_is_from": "the Materials Project"}], "energy_above_that_mixture_meV_per_atom": -19}, "measured": ["Measured at 293 K: a = 7.705 Å, b = 7.726 Å, c = 10.182 Å, α = 72.57°, β = 84.29° and γ = 61.74° (Colmont et al., Chemical Communications, 2019; COD 7122920). The relaxed volume is 0.7% smaller. In the measured cell, the relaxed fractional coordinates put every atom within 0.07 Å of its measured place.", "Measured: volume 19.57 Å³/atom (293 K, diffraction)."], "notes_on_the_results": {"notes": ["Through its 3 O, Pb1 shares edges with 2 La, and corners with 4 Pb (Pb–O–Pb 117 to 135°) and 1 La. Through their 3 O, Pb2 and Pb4 each share edges with 1 Pb and 1 La, and corners with 2 Pb (Pb–O–Pb 132 to 141°) and 2 La. Through its 4 O, Pb3 shares edges with 2 Pb and 2 La, and corners with 2 Pb (Pb–O–Pb 117 to 120°) and 1 La. Through its 7 O, each La shares edges with 3 Pb and 6 La, and corners with 3 Pb.", "The strongest bonds, judged by their lengths, form layers, and the shortest contact between those is Pb–O at 3.48 Å.", "No moments survive from a start with parallel spins.", "The band gap is indirect, from the zone-boundary point k = (0, 0, 0.5) to a point near k = (0.2, −0.17, 0). The least direct gap lies at the zone-boundary point k = (0, 0, 0.5). Here k is in the reciprocal axes of the conventional cell."]}, "run_times": {"relaxation_and_ground_state": ["The learned potential PET-MAD, first guess at the structure, which DFT may not use (26 atoms): 21 s on 4 vCPUs (AMD EPYC).", "r²SCAN+rVV10 single point, 2 runs (26 atoms, 18 k-points): 9 s and 13 s (spin-polarised) on 16 vCPUs (AMD EPYC).", "r²SCAN+rVV10 relaxation, 2 runs (26 atoms): 23 s (18 k-points, 9 steps) and 31 s (90 k-points, 2 steps) on 16 vCPUs (AMD EPYC).", "r²SCAN+rVV10 single point with band energies, 3 runs (26 atoms, 18 k-points): from 18 s (bands at 15 k-points) to 31 s (bands at 92 k-points) on 16 vCPUs (AMD EPYC), summing to 78 s.", "r²SCAN+rVV10+SOC single point with band energies (26 atoms, 18 k-points, bands at 15 k-points): 40 s on 16 vCPUs (AMD EPYC).", "Together these used 53 vCPU-minutes."]}}